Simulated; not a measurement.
{"material": "amorphous As₅₀Te₄₀Se₁₀", "family": "infrared chalcogenide glasses", "design": {"base": "As", "second": "Se", "second_percent": 10, "third": "Te", "third_percent": 40, "fourth": null, "fourth_percent": 0}, "nominal_atomic_percent": {"As": 50.0, "Se": 10.0, "Te": 40.0}, "method": "One cell of this glass, which learned potentials quenched from the melt and DFT then relaxed. One cell's values scatter about the glass's. The melts were cooled under a load, which was chosen to bring six trial glasses near their measured densities. So fast a quench leaves more disorder than a real glass has, and the composition may really crystallise or unmix. VASP then calculated the cells in r²SCAN+rVV10 at one k-point, without spin. A cell counts as relaxed if no force is over 0.15 eV/Å. A learned potential proposes how the ions follow a strain or a field, and directions in which it slides are pinned. That can leave one cell's modulus a fifth too high. The moduli are Voigt's averages, an upper bound. Neighbours are counted within 0.4 Å of the sum of their covalent radii but not across four-membered rings, and their means are over the atoms. The mean bond length averages each kind of bond's median. The formation energy is from the elements' crystals and molecules, whose runs had their own cutoff and k-meshes, with no correction. The electrons' responses are plain r²SCAN's. The spectrum is of independent electrons on a finer mesh, with the empty bands raised by HSE06's shift. Tauc's line is fitted where α is 100,000 to 400,000 per cm. The index is at 1550 nm, from that spectrum alone. The index leaves out the defects' absorption, below the Tauc gap or under 0.25 eV in r²SCAN. A nearly gapless cell's index can be a fifth from the others'.", "check_against_measurements": {"summary": "Against measurements on chalcogenide films and glasses, this method's mean error, and its root-mean-square error in a change, were: density 3% low and 4% (32 cases, and 1 with no value); Young's modulus 14% low and 20% (32 cases); index 7% high and 11% (18 cases); dielectric constant κ 4% high and 24% (8 cases, and 2 with no value); Tauc gap 22% low and 29% (27 cases). Over amorphous materials of all sorts, they were 1% high and 2% for 50 bond lengths, and 1% high and 13% for 53 coordination numbers. Between like materials the Tauc gap did no better than predicting no change. There were too few cases to judge dielectric constant κ. No formation energy or thermal conductivity was compared.", "properties": {"density": {"bar": "met", "least_change_taken_as_resolved": "10%"}, "Young's modulus": {"bar": "missed, with an error in a change of 20%, against a bar of 13% and 44% for predicting no change", "least_change_taken_as_resolved": "22%"}, "refractive index": {"bar": "missed, with an error in a change of 11%, against a bar of 3.5% and 22% for predicting no change", "least_change_taken_as_resolved": "13%"}, "mean bond length": {"bar": "missed, with an error in a change of 2.7% among films, against a bar of 2% and 22% for predicting no change", "least_change_taken_as_resolved": "4%"}, "mean coordination number": {"bar": "missed, with an error in a change of 13% (15% among films), against a bar of 10% and 69% for predicting no change", "least_change_taken_as_resolved": "17%"}}, "failed": {"Tauc gap, between like materials": "an error in a change of 29%, against a bar of 9% and 24% for predicting no change"}}, "atoms_in_the_cell": {"As": 50, "Se": 10, "Te": 40}, "density_g_per_cm3": 5.221, "youngs_modulus_gpa": 18.128, "mean_coordination": 2.58, "mean_bond_length_angstrom": 2.603, "formation_energy_ev_per_atom": 0.099, "refractive_index": 4.285, "tauc_gap_ev": 0.788, "bulk_modulus_gpa": 16.773, "shear_modulus_gpa": 6.867, "hse06_gap_between_levels_at_gamma_ev": 0.633, "failures": ["It gave no response to a field. The electrons didn't reach self-consistency."], "structure_from_the_learned_potential": {"cubic_cell_side_angstrom": 14.404, "positions_angstrom": {"As": [[2.12, 10.478, 2.182], [14.311, 9.383, 1.885], [4.675, 2.088, 11.788], [2.675, 3.582, 4.674], [12.446, 10.506, 11.624], [13.771, 4.284, 11.678], [2.819, 12.877, 4.87], [9.394, 10.741, 8.002], [8.541, 7.524, 5.979], [8.43, 2.589, 5.509], [2.473, 5.133, 9.198], [11.292, 2.538, 7.963], [0.459, 7.93, 3.819], [6.758, 8.193, 11.676], [7.49, 0.789, 10.642], [2.178, 2.313, 12.251], [12.772, 4.453, 8.469], [0.896, 12.708, 12.972], [3.69, 10.822, 13.833], [14.347, 2.937, 9.674], [14.397, 3.621, 0.591], [11.999, 12.274, 5.923], [11.891, 9.692, 13.906], [9.463, 9.419, 13.486], [6.741, 3.344, 3.818], [4.493, 14.035, 11.875], [1.06, 6.195, 2.145], [3.268, 5.545, 3.154], [2.588, 9.186, 4.243], [2.469, 7.102, 10.66], [1.513, 7.57, 0.06], [3.424, 11.187, 9.898], [8.913, 6.135, 3.987], [12.506, 1.271, 9.764], [1.95, 1.655, 3.257], [2.389, 1.611, 0.175], [3.476, 8.822, 0.913], [7.529, 12.444, 8.05], [11.461, 11.81, 0.7], [12.682, 1.514, 6.181], [10.039, 10.786, 5.584], [0.42, 9.811, 11.713], [7.551, 12.89, 5.613], [6.418, 5.325, 0.689], [4.947, 4.866, 9.285], [8.49, 4.026, 12.63], [13.568, 2.183, 13.063], [10.798, 14.39, 5.62], [6.079, 0.456, 6.051], [12.067, 4.355, 1.078]], "Se": [[11.666, 4.851, 10.616], [14.127, 2.375, 2.651], [8.662, 0.103, 8.638], [3.853, 9.639, 11.743], [0.933, 0.018, 4.73], [8.7, 2.882, 10.529], [4.219, 4.354, 1.303], [5.506, 1.271, 3.827], [0.988, 11.127, 9.76], [7.577, 3.838, 7.394]], "Te": [[13.064, 11.506, 2.798], [6.288, 11.256, 14.289], [4.386, 14.284, 0.068], [10.786, 7.644, 2.986], [12.867, 13.071, 12.054], [11.57, 12.173, 8.491], [4.465, 2.14, 9.198], [6.103, 5.301, 12.363], [8.734, 13.895, 2.276], [8.708, 14.078, 12.81], [11.13, 2.344, 14.014], [2.816, 5.775, 12.963], [4.03, 9.396, 8.033], [9.552, 7.008, 0.472], [14.296, 7.491, 10.626], [14.024, 0.074, 7.938], [8.75, 2.829, 1.999], [1.913, 14.327, 11.078], [9.356, 11.702, 11.402], [11.49, 8.065, 8.372], [9.348, 7.785, 11.393], [12.338, 6.354, 13.887], [5.283, 4.687, 6.519], [10.441, 4.089, 4.679], [9.228, 11.129, 1.937], [0.482, 4.559, 5.688], [6.686, 7.801, 1.331], [11.875, 8.842, 5.78], [3.846, 13.883, 7.059], [9.476, 6.077, 7.998], [2.005, 6.531, 6.972], [5.972, 10.861, 4.946], [6.677, 10.962, 11.229], [7.238, 2.181, 14.091], [11.288, 0.194, 3.042], [1.456, 10.869, 5.945], [0.541, 14.163, 0.683], [5.323, 12.055, 2.522], [6.174, 7.795, 9.096], [5.952, 7.315, 5.587]]}}, "structure_relaxed_by_dft": {"cubic_cell_side_angstrom": 14.527, "positions_angstrom": {"As": [[2.149, 10.69, 2.057], [14.426, 9.731, 1.578], [5.327, 1.717, 11.573], [2.691, 4.213, 4.587], [12.67, 10.639, 11.768], [13.948, 4.508, 11.746], [2.76, 13.431, 4.678], [9.726, 10.475, 8.021], [8.677, 7.567, 5.904], [8.277, 2.474, 5.72], [1.982, 5.116, 9.037], [11.252, 2.571, 8.188], [0.286, 8.279, 3.524], [6.856, 8.207, 11.719], [7.573, 0.77, 10.957], [1.944, 2.443, 12.598], [12.857, 4.42, 8.562], [0.946, 12.928, 13.282], [3.696, 10.778, 13.809], [14.43, 2.941, 9.814], [14.434, 3.818, 0.717], [12.073, 12.404, 6.152], [11.944, 9.862, 14.042], [9.53, 9.832, 13.444], [6.629, 3.171, 3.955], [4.463, 13.99, 12.174], [1.077, 6.458, 2.014], [3.356, 6.053, 2.973], [2.419, 9.534, 4.221], [2.415, 6.91, 10.74], [1.526, 7.721, 14.423], [3.624, 10.9, 10.165], [8.818, 6.033, 3.969], [12.478, 1.311, 9.984], [2.081, 2.075, 3.394], [2.431, 1.692, 0.359], [3.473, 8.934, 0.899], [8.122, 12.482, 7.833], [11.549, 12.052, 0.689], [12.441, 1.391, 6.366], [10.403, 10.629, 5.65], [0.539, 9.975, 11.861], [8.064, 12.877, 5.367], [6.502, 5.56, 0.542], [4.393, 4.414, 9.164], [9.001, 3.888, 13.02], [14.006, 2.409, 13.169], [10.515, 14.34, 5.963], [6.395, 0.129, 5.995], [12.032, 4.362, 1.057]], "Se": [[11.757, 4.906, 10.72], [14.288, 2.48, 2.79], [9.38, 14.465, 8.259], [3.843, 9.27, 11.932], [1.514, 0.898, 5.436], [8.874, 2.796, 10.858], [4.311, 4.597, 1.33], [5.515, 1.011, 3.907], [1.224, 11.275, 9.913], [7.391, 3.701, 7.626]], "Te": [[13.194, 11.715, 2.747], [6.178, 11.44, 14.427], [4.326, 14.348, 0.242], [10.736, 7.407, 2.857], [13.101, 13.205, 12.182], [11.864, 11.88, 8.685], [4.19, 1.777, 9.194], [6.327, 5.556, 12.395], [8.823, 14.048, 2.341], [8.36, 14.48, 13.341], [10.986, 2.344, 14.211], [2.642, 5.688, 13.12], [4.004, 9.117, 8.271], [9.501, 7.146, 0.343], [14.434, 7.693, 10.774], [13.857, 0.012, 8.13], [8.729, 2.813, 2.2], [1.966, 0.051, 11.41], [9.352, 12.112, 11.725], [11.671, 7.761, 8.332], [9.489, 8.197, 11.372], [12.279, 6.301, 13.891], [5.102, 4.443, 6.598], [10.28, 3.988, 4.826], [9.338, 11.288, 1.906], [0.393, 5.015, 5.485], [6.75, 8.029, 1.236], [12.191, 8.637, 5.807], [4.387, 13.053, 6.676], [9.364, 6.086, 7.996], [1.84, 6.864, 7.046], [6.993, 10.402, 4.59], [6.782, 11.367, 11.377], [7.127, 2.494, 14.322], [11.349, 0.112, 3.15], [1.193, 11.457, 5.584], [0.433, 14.525, 0.767], [5.182, 11.563, 2.885], [6.481, 7.924, 9.024], [6.061, 7.623, 5.592]]}}, "run_times": ["melt and quench on a learned NEP in LAMMPS, and an anneal on PET-MAD-S 1.6, 6 runs (100 atoms): 758 to 792 s each on 4 vCPUs (Intel Xeon).", "r²SCAN+rVV10 relaxation in VASP, 6 runs (100 atoms): 1,428 to 2,679 s each on 16 vCPUs (AMD EPYC, Intel Xeon).", "r²SCAN response to a field in VASP, 2 runs (100 atoms): 2,045 to 7,191 s each on 16 vCPUs (AMD EPYC).", "r²SCAN+rVV10 force constants in VASP, 2 runs (100 atoms): 611 to 633 s each on 16 vCPUs (AMD EPYC, Intel Xeon).", "r²SCAN+rVV10 elastic constants in VASP, 5 runs (100 atoms): 718 to 1,018 s each on 16 vCPUs (AMD EPYC, Intel Xeon).", "HSE06 levels in VASP, 4 runs (100 atoms): 177 to 547 s each on 16 vCPUs (AMD EPYC, Intel Xeon).", "r²SCAN optical spectrum in VASP, 4 runs (100 atoms): 584 to 824 s each on 16 vCPUs (AMD EPYC).", "r²SCAN response to a field in VASP, with no result, 2 runs: 188 to 11,323 s each on 16 vCPUs (AMD EPYC, Intel Xeon).", "r²SCAN+rVV10 elastic constants in VASP, with no result: 1,336 s on 16 vCPUs (AMD EPYC)."]}